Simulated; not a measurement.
{"formula": "Li4CoRuO6", "space_group": "C2", "property": "band gap", "method": {"name": "HSE06, without phonons or spin–orbit coupling", "program": "dft", "known_error": "In our one test on a magnet of a 4d or 5d metal HSE06's gap was about 2 eV wider than the measured one, and in 44 magnetic insulators of 3d metals it missed by 0.7 eV on average."}, "notes": ["Whether the gap is direct is judged in the zone of the magnetic cell, which is twice as large as the crystal's primitive cell and folds its bands.", "If this gap lies between the filled and the empty d levels of Co, HSE06 may overstate it, since in pyrite it sets such levels over 1 eV farther apart than GW does (Zhang and Jiang, 2021, Front. Chem. 9, 747972).", "Excitations within a partly filled d shell can absorb light far below this gap.", "An atomic sphere holds only a third to three quarters of a 4d or 5d ion's spin.", "The remaining notes are on the crystal's structure and ground state.", "r²SCAN+U can choose the wrong magnetic order, or give one to a crystal that really has none."], "caution": "Some of these results are doubtful; see the notes after them.", "values": {"band_gap_eV": 2.76, "gap_type": "indirect", "least_direct_gap_eV": 2.82, "sizes_of_the_largest_moments_within_atomic_spheres_μB": {"Ru": 1.66, "O": 0.12}}, "structure": {"cell": {"a": 4.978, "b": 8.622, "c": 5.024, "beta": 109.33}, "sites": [["Li", "2a", 0, 0, 0], ["Li", "2a", 0, 0.3217, 0], ["Li", "2a", 0, 0.6722, 0], ["Li", "2b", 0, 0.1627, 0.5], ["Co", "2b", 0, 0.8298, 0.5], ["Ru", "2b", 0, 0.4962, 0.5], ["O", "4c", 0.2237, 0.6651, 0.731], ["O", "4c", 0.2443, 0.8386, 0.2724], ["O", "4c", 0.2498, 0.9849, 0.7277]], "relaxed_in": "r²SCAN+U (U = 2.3 eV on Co)", "starting_structure": "a calculated one from the Materials Project"}, "ground_state": {"method": "r²SCAN+U", "program": "dft", "energy_above_hull_meV_per_atom": 6, "band_gap_eV": 1.51, "magnetic_order": "antiferromagnetic"}, "notes_on_the_results": {"notes": ["HSE06 can hold up moments and open a false gap in a compound of a 4d or 5d metal that is really a metal, as many ruthenates and molybdates are.", "The remaining notes are on the crystal's structure and ground state.", "The ground state leaves out spin–orbit coupling, which is strong on Ru, and can change or remove the moments, and with them the order and any gap."]}, "run_times": {"this_property": ["HSE06 single point with band energies (24 atoms, 45 k-points, bands at 9 k-points, spin-polarised): 43 s on 16 vCPUs (AMD EPYC)."]}}